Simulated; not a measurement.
{"formula": "La2BiAs3", "space_group": "Imm2", "property": "effective masses", "method": {"name": "r²SCAN+rVV10 without spin–orbit coupling or phonons, as the bare bands' conductivity masses, averaged over each edge's carriers at 300 K", "program": "The DFT code and BoltzTraP2 26.3.1", "known_error": "In our tests on two lead chalcogenides, of whose gaps spin–orbit coupling takes much, masses without it were about four times the measured ones or more."}, "notes": ["A carrier's mass is the harmonic mean over directions.", "The distance to the next band is the least at one k-point, among the states within 0.1 eV of the edge.", "Coordinates of k are in the reciprocal axes of the conventional cell.", "The remaining notes are on the crystal's structure and ground state.", "Without spin–orbit coupling, the gap in r²SCAN+rVV10 of a compound of Pb, Bi or Po can be far wider than the real one, as it is in PbTe and Bi₂Te₃.", "With spin–orbit coupling a gap in r²SCAN+rVV10 is usually too narrow, so it needn't be nearer the real one than the gap without."], "caution": "Some of these results are doubtful; see the notes after them.", "structure": {"cell": {"a": 4.305, "b": 18.428, "c": 4.384}, "sites": [["La", "4d", 0, 0.3345, 0], ["Bi", "2a", 0, 0, 0.0715], ["As", "2b", 0, 0.5, -0.008], ["As", "4d", 0, 0.167, 0.0064]], "relaxed_in": "r²SCAN+rVV10", "starting_structure": "a calculated one from the Alexandria database"}, "values": {"electron_mass_mₑ": 0.24, "electron_masses_by_direction_mₑ": {"along a": 0.16, "along c": 0.17, "along b": 8.6}, "electron_density_of_states_mass_mₑ": 0.49, "effective_density_of_conduction_states_at_300_K_per_cm3": 8.7e+18, "conduction_bottom_at": "zone-boundary point k = (0, 1, 0)", "distance_to_the_next_conduction_band_eV": 0.67, "hole_mass_mₑ": 0.39, "hole_masses_by_direction_mₑ": {"along a": 0.24, "along c": 0.32, "along b": 2.3}, "hole_density_of_states_mass_mₑ": 0.53, "effective_density_of_valence_states_at_300_K_per_cm3": 9.6e+18, "valence_top_at": "Γ", "distance_to_the_next_valence_band_eV": 0.05}, "ground_state": {"method": "r²SCAN+rVV10", "program": "dft", "energy_above_hull_meV_per_atom": 41, "magnetic_order": "none"}, "notes_on_the_results": {"notes": ["Spin–orbit coupling, which is left out, takes much of HSE06's gap, so the real masses may be far from these, and even several times lighter.", "With spin–orbit coupling HSE06 leaves little or no gap, so the real crystal may be a semimetal without these band edges."]}, "run_times": {"this_property": ["r²SCAN+rVV10 single point with band energies (6 atoms, 147 k-points, bands at 62 k-points): 19 s on 4 vCPUs (AMD EPYC).", "r²SCAN+rVV10 single point with band energies, 5 runs (6 atoms, 147 k-points): from 13 s (bands at 255 k-points) to 15 s (bands at 320 k-points) on 16 vCPUs (AMD EPYC), summing to 71 s.", "BoltzTraP2, band interpolation and Boltzmann transport (6 atoms, 6 bands, 789 irreducible k-points): 33 s on 4 vCPUs (Intel Xeon).", "Together these used 22 vCPU-minutes."]}}